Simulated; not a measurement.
{"formula": "Ba3Tb2P4S16", "space_group": "Pbcn", "property": "cell", "units": {"volume": "Å³ per atom", "a": "Å", "b": "Å", "c": "Å"}, "notes": ["A calculated cell leaves out zero-point and thermal expansion, unless its method names them.", "The starting structure is a measured one from the Crystallography Open Database, with 100 atoms in the primitive cell.", "Our PAW files hold the 4f electrons of Tb in the core, as those of a trivalent ion, so its 4f moments and levels are left out unless a method treats that shell by name.", "A method without structure_from relaxed the crystal itself. Its time sums all of its runs on this crystal, with any search of magnetic orders. A method with structure_from starts from that ground state, whose runs its time leaves out, and so does one with relaxed_again_from, which then relaxes the crystal by its own method. Runs on elements and free atoms, which many crystals share, are mostly left out too. Machines differ, so like runs' times can differ severalfold. K-points are counted before symmetry."], "calculated": {"the local density approximation": [{"method": "LDA", "program": "our DFT code", "values": {"volume": 23.16, "a": 18.636, "b": 10.055, "c": 12.361}, "vCPU_hours": 5.6, "longest_run": "Our DFT code, LDA single point with band energies (100 atoms, 4 k-points, bands at 37 k-points): 11 min on 16 vCPUs (Intel Xeon)"}], "GGAs": [{"method": "AM05", "program": "VASP 6.6.1", "values": {"volume": 24.95, "a": 19.146, "b": 10.314, "c": 12.634}}, {"method": "BLYP", "program": "our DFT code", "values": {"volume": 28.01, "a": 19.983, "b": 10.683, "c": 13.121}, "vCPU_hours": 4.5, "longest_run": "Our DFT code, BLYP relaxation (100 atoms, 4 k-points, 9 steps): 6.3 min on 16 vCPUs (Intel Xeon)"}, {"method": "PBE", "program": "VASP 6.6.1", "values": {"volume": 25.95, "a": 19.419, "b": 10.439, "c": 12.803}}, {"method": "PBE", "program": "our DFT code", "values": {"volume": 25.97, "a": 19.42, "b": 10.441, "c": 12.808}, "vCPU_hours": 5.2, "longest_run": "Our DFT code, PBE single point with band energies (100 atoms, 4 k-points, bands at 36 k-points): 8.7 min on 16 vCPUs (Intel Xeon)"}, {"method": "PBEsol", "program": "our DFT code", "values": {"volume": 24.19, "a": 18.92, "b": 10.203, "c": 12.531}, "vCPU_hours": 3.2, "longest_run": "Our DFT code, PBEsol single point with band energies (100 atoms, 4 k-points, bands at 45 k-points): 4.6 min on 16 vCPUs (AMD EPYC)"}, {"method": "PBEsol", "program": "VASP 6.6.1", "values": {"volume": 24.19, "a": 18.923, "b": 10.204, "c": 12.53}}, {"method": "revPBE", "program": "our DFT code", "values": {"volume": 27.43, "a": 19.835, "b": 10.621, "c": 13.018}, "vCPU_hours": 7.7, "longest_run": "Our DFT code, revPBE relaxation (100 atoms, 4 k-points, 10 steps): 9.1 min on 16 vCPUs (Intel Xeon)"}, {"method": "RPBE", "program": "our DFT code", "values": {"volume": 27.9, "a": 19.976, "b": 10.671, "c": 13.086}, "vCPU_hours": 3.3, "longest_run": "Our DFT code, RPBE relaxation (100 atoms, 4 k-points, 9 steps): 4.0 min on 16 vCPUs (AMD EPYC)"}], "GGAs with dispersion forces": [{"method": "BEEF-vdW", "program": "VASP 6.6.1", "values": {"volume": 26.27, "a": 19.521, "b": 10.466, "c": 12.86}}, {"method": "optB86b-vdW", "program": "VASP 6.6.1", "values": {"volume": 24.55, "a": 19.041, "b": 10.231, "c": 12.601}}, {"method": "optB88-vdW", "program": "VASP 6.6.1", "values": {"volume": 24.97, "a": 19.152, "b": 10.29, "c": 12.671}}, {"method": "PBE+D3", "program": "our DFT code", "values": {"volume": 24.3, "a": 18.969, "b": 10.204, "c": 12.553}, "vCPU_hours": 5.2, "longest_run": "Our DFT code, PBE+D3 single point with band energies (100 atoms, 4 k-points, bands at 17 k-points): 6.5 min on 16 vCPUs (Intel Xeon)"}, {"method": "rev-vdW-DF2", "program": "VASP 6.6.1", "values": {"volume": 24.62, "a": 19.058, "b": 10.246, "c": 12.61}}, {"method": "revPBE+D3", "program": "our DFT code", "values": {"volume": 23.9, "a": 18.859, "b": 10.151, "c": 12.484}, "vCPU_hours": 7.6, "longest_run": "Our DFT code, revPBE+D3 relaxation (100 atoms, 4 k-points, 9 steps): 13 min on 16 vCPUs (Intel Xeon)"}, {"method": "rVV10", "program": "VASP 6.6.1", "values": {"volume": 25.23, "a": 19.236, "b": 10.314, "c": 12.717}}, {"method": "vdW-DF-cx", "program": "VASP 6.6.1", "values": {"volume": 24.21, "a": 18.94, "b": 10.189, "c": 12.545}}, {"method": "vdW-DF2", "program": "VASP 6.6.1", "values": {"volume": 27.13, "a": 19.736, "b": 10.563, "c": 13.012}}, {"method": "vdW-DF3-opt2", "program": "VASP 6.6.1", "values": {"volume": 24.4, "a": 18.999, "b": 10.213, "c": 12.576}}], "meta-GGAs": [{"method": "LAK", "program": "VASP 6.6.1", "values": {"volume": 26.02, "a": 19.469, "b": 10.423, "c": 12.82}}, {"method": "MS2", "program": "VASP 6.6.1", "values": {"volume": 25.39, "a": 19.269, "b": 10.362, "c": 12.717}}, {"method": "r²SCAN", "program": "our DFT code", "values": {"volume": 25.43, "a": 19.291, "b": 10.359, "c": 12.725}, "vCPU_hours": 1.8, "longest_run": "Our DFT code, r²SCAN single point with band energies (100 atoms, 4 k-points, bands at 36 k-points): 1.8 min on 16 vCPUs (AMD EPYC)"}, {"method": "r²SCAN", "program": "VASP 6.6.1", "values": {"volume": 25.42, "a": 19.29, "b": 10.357, "c": 12.725}}, {"method": "r²SCAN+D3", "program": "our DFT code", "values": {"volume": 24.72, "a": 19.108, "b": 10.254, "c": 12.616}, "vCPU_hours": 2.0, "longest_run": "Our DFT code, r²SCAN+D3 relaxation (100 atoms, 4 k-points, 6 steps): 1.9 min on 16 vCPUs (Intel Xeon)"}, {"method": "r²SCAN+D4", "program": "our DFT code", "values": {"volume": 24.9, "a": 19.155, "b": 10.281, "c": 12.646}, "vCPU_hours": 1.9, "longest_run": "Our DFT code, r²SCAN+D4 single point (100 atoms, 4 k-points, spin-polarised): 2.1 min on 16 vCPUs (Intel Xeon)"}, {"method": "r²SCAN+rVV10", "program": "our DFT code", "values": {"volume": 24.73, "a": 19.11, "b": 10.255, "c": 12.621}, "vCPU_hours": 1.5, "longest_run": "Our DFT code, r²SCAN+rVV10 single point with band energies (100 atoms, 4 k-points, bands at 36 k-points): 89 s on 16 vCPUs (AMD EPYC)"}, {"method": "SCAN", "program": "VASP 6.6.1", "values": {"volume": 25.2, "a": 19.253, "b": 10.328, "c": 12.675}}], "hybrid functionals": [{"method": "B3LYP", "program": "our DFT code", "values": {"volume": 27.29, "a": 19.793, "b": 10.6, "c": 13.009}, "vCPU_hours": 418, "longest_run": "Our DFT code, B3LYP relaxation (100 atoms, 2 k-points, 10 steps): 9.7 h on 32 vCPUs (Intel Xeon)"}, {"method": "HSE06", "program": "our DFT code", "values": {"volume": 25.65, "a": 19.347, "b": 10.396, "c": 12.753}, "vCPU_hours": 137, "longest_run": "Our DFT code, HSE06 relaxation (100 atoms, 2 k-points, 6 steps): 2.8 h on 32 vCPUs (AMD EPYC)"}, {"method": "HSE06+D3", "program": "our DFT code", "values": {"volume": 23.77, "a": 18.834, "b": 10.128, "c": 12.46}, "vCPU_hours": 77, "longest_run": "Our DFT code, HSE06+D3 relaxation (100 atoms, 2 k-points, 6 steps): 76 min on 32 vCPUs (Intel Xeon)"}, {"method": "HSEsol", "program": "our DFT code", "values": {"volume": 24.44, "a": 19.001, "b": 10.236, "c": 12.564}, "vCPU_hours": 176, "longest_run": "Our DFT code, HSEsol relaxation (100 atoms, 2 k-points, 6 steps): 4.2 h on 32 vCPUs (Intel Xeon)"}, {"method": "PBE0", "program": "our DFT code", "values": {"volume": 25.59, "a": 19.325, "b": 10.393, "c": 12.744}, "vCPU_hours": 178, "longest_run": "Our DFT code, PBE0 relaxation (100 atoms, 2 k-points, 6 steps): 4.4 h on 32 vCPUs (Intel Xeon)"}, {"method": "r²SCAN0", "program": "our DFT code", "values": {"volume": 25.32, "a": 19.267, "b": 10.345, "c": 12.705}, "vCPU_hours": 210, "longest_run": "Our DFT code, r²SCAN0 relaxation (100 atoms, 2 k-points, 6 steps): 5.3 h on 32 vCPUs (Intel Xeon)"}, {"method": "r²SCANh", "program": "our DFT code", "values": {"volume": 25.39, "a": 19.28, "b": 10.355, "c": 12.718}, "vCPU_hours": 201, "longest_run": "Our DFT code, r²SCANh relaxation (100 atoms, 2 k-points, 5 steps): 3.3 h on 32 vCPUs (Intel Xeon)"}]}, "without_a_value": [{"methods": ["HSE06 in VASP"], "why": "Our set-up doesn't run it."}, {"methods": ["r²SCAN in ABINIT"], "why": "Our set-up doesn't run it."}, {"methods": ["revTPSS in VASP"], "why": "It gave no result. It was stopped before it finished."}, {"methods": ["r²SCAN-L in VASP"], "why": "Our set-up doesn't run it."}, {"methods": ["OFR2 in VASP"], "why": "Our set-up doesn't run it."}]}